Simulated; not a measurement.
{"formula": "Li2ZnSnSe4", "space_group": "Pc", "property": "point defect", "of": {"defect": "N on Se's site", "site": ["Se", "2a", 0.1166, 0.1822, 0.4982]}, "method": {"name": "DD-RSH-CAM supercell at one k-point, with the atoms held where r²SCAN left them after a search in PBEsol, and corrected for its size", "program": "VASP 6.6.1, with our DFT code for the band gap and the permittivities, and pydefect 0.10.1 for the correction", "known_error": "Four deep acceptors' levels were 0.4 to 1.2 eV deeper than measured."}, "notes": ["VASP then ran DD-RSH-CAM on four of the defect's structures and on the perfect cell, with the atoms held. Those are the states that were stable in r²SCAN or might become so, and the hybrid hasn't tested any other charge. The valence-band top is the perfect cell's highest level, moved by r²SCAN's step from its k-point to the true top, and the gap of 3.3 eV is DD-RSH-CAM's by our DFT code. These values leave out spin–orbit coupling, which narrows the ground state's gap by 0.10 eV. DD-RSH-CAM's share of exact exchange falls from 100% at short range to 19% at long range, which is the inverse of the crystal's electronic permittivity, and is half way between at 0.4 Å.", "Only the nearest neighbours are listed, so longer bonds may be left out.", "The remaining notes are on the crystal's structure and ground state.", "The gap in r²SCAN is typically 20 to 30% too narrow, by our tests."], "caution": "Some of these results are doubtful; see the notes after them.", "structure": {"cell": {"a": 6.732, "b": 7.068, "c": 10.738, "beta": 128.78}, "sites": [["Li", "2a", 0, 0.1598, 0], ["Li", "2a", 0.2534, 0.335, 0.755], ["Zn", "2a", 0.7475, 0.3249, 0.2509], ["Sn", "2a", 0.4995, 0.1729, 0.5028], ["Se", "2a", 0.1166, 0.1822, 0.4982], ["Se", "2a", 0.382, 0.3277, 0.2515], ["Se", "2a", 0.6275, 0.1673, 0.0086], ["Se", "2a", 0.8689, 0.3455, 0.7507]], "relaxed_in": "r²SCAN", "starting_structure": "a measured one from the Crystallography Open Database"}, "values": {"host_band_gap_eV": 3.26, "stable_charges": [0, -1], "further_charges_may_be_stable": true, "transition_levels": [{"charges": "0/-1", "above_valence_band_eV": 1.33, "below_conduction_band_eV": 1.92}]}, "ground_state": {"method": "r²SCAN", "program": "our DFT code", "energy_above_hull_meV_per_atom": 0, "magnetic_order": "none"}, "notes_on_the_results": {"notes": ["Charges from +1 to −1 were calculated, in a supercell of 48 atoms whose images lie 9.8 Å apart. There, at one mean-value k-point, away from Γ, VASP relaxed twelve defect structures with PBEsol, and then, with r²SCAN, the best at each charge that the defect held. A relaxation stops, often at its first step in the second functional, once it is predicted to gain under 4 meV more in the first or 8 meV in the second, and that gain is counted. One that runs out of steps may have up to 50 meV left. The size correction (after Kumagai and Oba) uses a static permittivity of 7.5 to 8.3 by axis. Of three sites it is on the one that is lowest at a charge of −1, by 0.00 and 0.09 eV in PBEsol. Its other charges were started only there, and on another site its levels may differ. Of the four sites that Se has, only three were calculated.", "As the Fermi level rises through the gap, the defect's charge goes from 0 to −1. (0/−1) lies 1.33 eV above the valence-band top and 1.92 eV below the conduction-band bottom. No positive state was found to be stable in the gap (but no starting structure put a second hole into the first one's distortion).", "Counting from the valence-band top, the study from r²SCAN's energies, in HSE06's gap of 2.6 eV, has (0/−1) at 0.88 eV. That puts (0/−1) 1.69 eV below HSE06's conduction-band bottom. That study's energy at a charge of 0 isn't plain r²SCAN's, whose self-interaction tends to spread a carrier. The trapped hole's energy is taken from its orbital, as calculated in the same structure without that carrier.", "At a charge of −1, it has 1 Zn at 1.93 Å, 2 Li at 2.01 Å and 1 Sn at 2.01 Å, where Se had 1 Zn at 2.45 Å, 2 Li at 2.54 Å and 1 Sn at 2.55 Å. At a charge of 0, with one unpaired electron and 81% of the atoms' spin on one N, it has 1 Zn at 1.99 Å, 1 Sn at 2.08 Å and 2 Li at 2.20 Å, where Se had 1 Zn at 2.45 Å, 2 Li at 2.54 Å and 1 Sn at 2.55 Å, and lies 0.3 Å off the site.", "At a charge of +1, DD-RSH-CAM leaves a force of 0.7 eV/Å, net of any in the perfect cell, on an atom of a localised state that misses being stable by 0.06 eV, so that state might gain up to some tenths of an eV by relaxing. With self-interaction taken out, the study in r²SCAN traps a hole 0.88 eV from the valence-band top, at a charge of 0. Methods can differ by half an eV or more on such a carrier, even on one structure."]}, "run_times": {"this_property": ["Our DFT code, r²SCAN DFPT permittivity and Born charges with their ground state (16 atoms, 36 k-points, further k-points of its own for the field's response): 67 s on 16 vCPUs (AMD EPYC).", "Our DFT code, RPA@r²SCAN dielectric matrix at one q-point with its ground state (16 atoms, 2 k-points, 1,662 empty bands, 150 eV screening cutoff): 57 s on 16 vCPUs (AMD EPYC).", "Our DFT code, DD-RSH-CAM single point (16 atoms, 36 k-points): 3.2 min on 16 vCPUs (AMD EPYC).", "Our DFT code, DD-RSH-CAM's screened stand-in single point with band energies (16 atoms, 36 k-points, bands at 3 k-points): 9.3 min on 16 vCPUs (Intel Xeon).", "Our DFT code, r²SCAN single point (16 atoms, 36 k-points): 26 s on 4 vCPUs (Intel Xeon).", "Our DFT code, HSE06 single point with band energies (16 atoms, 36 k-points, bands at 3 k-points): 4.6 min on 16 vCPUs (Intel Xeon).", "Our DFT code, r²SCAN single point with band energies (16 atoms, 54 k-points, bands at 4 k-points): 28 s on 4 vCPUs (Intel Xeon).", "Our DFT code, r²SCAN DFPT Γ-point phonons, permittivity and Born charges with their ground state (16 atoms, 36 k-points, further k-points of its own for the field's response): 2.0 min on 16 vCPUs (AMD EPYC).", "pydefect, finite-size charge corrections, 20 runs: 2 to 4 s each on 4 vCPUs, summing to 48 s.", "Its runs, timed or not, include those on the perfect crystal, and the semilocal search for the defect's structures."]}}